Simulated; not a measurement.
{"material": "amorphous SiO₂/largely crystalline HfO₂ with an oxide layer of Eu", "family": "dipole layers between amorphous silica and largely crystalline hafnia", "design": {"dopant": "Eu", "codopant": null, "share": 50}, "added_cations_1e14_per_cm2": {"Eu": 7.26}, "method": "Learned potentials made this structure. NEP89 quenched the two films, and PET-MAD relaxed them, and then, with every mass set to 25 u, melted the middle of the stack at 5000 K, held it at 3200 K for 4.5 ps, cooled it to 1400 K in 9 ps and then to 100 K, and relaxed it. r²SCAN in VASP at 420 eV (PAW, Γ point, dipole correction) then relaxed it for up to 12 steps, towards 0.12 eV/Å. Atoms tagged 0 stayed where the potentials put them, and those tagged 2 moved as one body. A threshold shift is the vacuum step of a blank, which is the same stack with a layer of HfO₂, less this stack's. The learned potential is poor for open 4f shells, so it melted Y in place of Eu, and only the DFT relaxation tells the two apart. There Eu is trivalent, with its 4f electrons held in the core, so their levels are left out of the gap. Our DFT code has no PAW file of Eu, Gd or Yb with 4f in the core, so VASP calculated these cells. The undoped ones are our DFT code's.", "check_against_measurements": "This method missed its check: for six elements, differences between mean shifts were 0.32 V off, where 0.25 was allowed and predicting no change gives 0.44. That supports a large change's direction, and not its size. The other quantities are unchecked. No measured shift was compared for Eu.", "limits": "There is no silicon channel, gate metal or fixed charge, and the layer was put at the interface by hand. The potentials have no explicit long-range electrostatics. PET-MAD's energies favour large dipoles more than r²SCAN's do, so it probably exaggerates differences between layers. The slab's free faces can set its gap. The melt's height is fixed by an assumed volume for each oxide, which the added thickness mostly repeats.", "note": "This is one small glass. Its step scatters from glass to glass by 0.6 to 1.2 V, depending on the layer, so only the mean of many is a prediction. A state's shares are of its weight inside VASP's PAW spheres, and another division would give other shares.", "zero_of_the_shifts": "The blank only adds HfO₂ to HfO₂, which should shift nothing, yet its vacuum step lies 0.26 ± 0.05 V from that of the stack with no layer, for an unknown cause. So the zero of these shifts is unsure by about that much, and those from the blank were mostly more negative than the measured ones.", "threshold_shift_of_all_cells_V": {"mean": -0.406, "standard_error": 0.071, "cells": 128, "mean_from_the_stack_with_no_layer": -0.141}, "r2SCAN": {"vacuum_step_hafnia_less_silica_eV": -0.724, "slab_gap_eV": 3.95, "highest_filled_state_shares": {"O": 0.75, "Si": 0.0, "Hf": 0.0, "Eu": 0.24}, "lowest_empty_state_shares": {"O": 0.15, "Si": 0.0, "Hf": 0.84, "Eu": 0.02}, "threshold_shift_V": -0.572, "largest_force_left_eV_per_angstrom": 0.397, "dopants": {"Eu": {"effective_coordination_number": 5.06, "oxygen_bond_angstrom": 2.277, "share_of_its_oxygens_on_Si": 0.32, "share_of_its_oxygens_on_Hf": 0.65}}, "Si_O_Si_bridges": 43, "oxygens_on_one_Si": 10, "O_O_bonds": 0}, "structure_from_the_learned_potentials": {"cell_angstrom": [10.5, 10.5, 29.0], "elements": "O O Si O O O O Si O O O Si O O O Si O Si Si O O O O O O O Si O Si Si O O O Si O O Si O Si O Si O O O O Si O O Si O Si O O O O Si O O Si O O Si Si O O Si Si O Si Si O O O O Hf O O O O O O O O O Hf Hf O Hf Hf O O Hf O Hf O O O Hf O Hf Hf O O O O O O Hf Hf O O O Hf Hf O O Hf O Hf O O Hf O O O Hf O O O O Hf Hf O Hf O O O Hf O O O O Hf Hf O Eu O Eu O O Eu O Eu O Eu O Eu O Eu O O Eu O O", "tags": "10001001100001100100101100100110101011111001100111110011100001001111001122121112221222121112211211212121222122111212121122221221111222112111212111111111111111111111", "positions_angstrom": [[6.375, 9.04, 9.753], [10.329, 9.98, 5.315], [3.38, 1.358, 6.018], [6.757, 5.049, 8.212], [0.629, 9.55, 9.913], [6.169, 8.656, 5.515], [4.841, 9.188, 7.697], [3.494, 8.72, 11.71], [5.741, 6.371, 12.961], [3.032, 5.545, 5.09], [8.821, 7.913, 5.391], [7.364, 7.682, 6.058], [7.902, 3.769, 6.243], [8.31, 7.411, 10.213], [3.291, 2.141, 10.388], [0.332, 0.782, 6.134], [10.494, 8.426, 7.423], [4.171, 2.076, 9.04], [10.331, 9.633, 8.513], [9.469, 2.91, 8.239], [9.385, 3.721, 10.749], [4.723, 3.605, 8.839], [5.441, 5.754, 10.318], [5.27, 0.883, 9.34], [10.488, 4.592, 6.535], [1.016, 7.548, 5.124], [10.328, 3.395, 9.509], [3.54, 8.05, 5.752], [9.413, 3.357, 6.679], [4.76, 5.929, 11.773], [7.696, 2.928, 12.782], [0.295, 0.471, 7.737], [0.803, 2.234, 9.982], [10.304, 8.426, 5.793], [3.615, 7.08, 11.512], [1.853, 0.997, 5.698], [0.821, 9.849, 11.512], [7.961, 5.447, 11.926], [1.872, 2.177, 11.211], [1.83, 6.054, 14.182], [8.608, 9.417, 13.176], [9.912, 2.078, 5.811], [6.963, 6.157, 5.755], [6.78, 3.522, 10.466], [0.793, 4.662, 9.027], [3.625, 4.202, 5.856], [1.872, 6.428, 7.256], [1.884, 8.711, 11.999], [7.739, 8.452, 9.137], [3.851, 9.391, 10.26], [5.928, 4.479, 9.466], [9.974, 9.845, 12.37], [3.558, 1.579, 7.625], [3.666, 2.724, 5.167], [3.856, 4.705, 12.228], [5.046, 9.754, 9.217], [1.612, 0.718, 11.843], [4.324, 0.111, 5.551], [2.386, 6.914, 5.772], [5.187, 4.408, 6.224], [7.48, 7.823, 7.658], [8.812, 6.814, 11.657], [4.714, 9.126, 6.096], [2.556, 3.998, 7.08], [10.357, 6.471, 11.539], [7.984, 3.895, 11.528], [5.891, 5.706, 14.462], [1.687, 3.386, 12.262], [6.7, 4.818, 6.601], [1.29, 4.928, 7.491], [8.51, 7.797, 12.922], [8.761, 9.692, 8.907], [6.401, 5.71, 23.846], [1.151, 8.464, 22.085], [1.885, 6.298, 16.089], [1.142, 5.736, 21.894], [5.036, 6.674, 15.396], [2.744, 4.442, 16.167], [1.685, 7.401, 18.83], [4.655, 8.466, 22.073], [4.653, 0.491, 21.888], [6.401, 0.46, 23.841], [4.493, 7.489, 18.617], [2.898, 5.711, 23.84], [9.903, 9.584, 22.383], [8.149, 1.747, 23.478], [2.911, 4.928, 20.094], [8.15, 6.996, 23.475], [1.092, 0.876, 19.637], [7.463, 5.579, 14.856], [7.991, 7.349, 18.037], [4.651, 1.749, 23.472], [4.649, 3.214, 22.083], [4.575, 0.837, 19.736], [6.442, 4.526, 20.256], [9.9, 8.149, 23.91], [4.984, 4.712, 18.172], [8.178, 0.59, 19.816], [6.398, 8.151, 23.897], [4.821, 5.857, 19.765], [4.65, 7.001, 23.467], [1.236, 10.029, 18.147], [6.398, 2.901, 23.907], [8.157, 10.004, 18.082], [1.146, 3.212, 22.082], [9.898, 5.707, 23.846], [8.157, 8.461, 22.085], [7.541, 0.122, 16.133], [9.896, 4.331, 22.375], [9.897, 2.899, 23.903], [6.436, 9.771, 20.182], [2.846, 1.89, 19.921], [8.138, 5.964, 19.782], [2.897, 4.332, 22.375], [9.878, 4.506, 20.18], [2.904, 8.15, 23.896], [2.933, 8.864, 18.33], [9.904, 0.458, 23.854], [9.96, 3.419, 18.062], [2.853, 8.128, 16.344], [2.898, 2.9, 23.902], [2.904, 9.583, 22.371], [8.156, 0.485, 21.897], [4.652, 5.736, 21.89], [6.474, 7.092, 20.036], [1.149, 1.747, 23.474], [2.905, 0.459, 23.839], [4.727, 2.165, 18.14], [4.661, 9.997, 18.227], [9.908, 9.913, 20.225], [6.398, 3.244, 18.479], [6.401, 4.332, 22.377], [8.147, 3.207, 22.083], [1.148, 6.998, 23.474], [1.087, 2.242, 18.029], [0.872, 4.902, 18.046], [8.148, 5.735, 21.893], [0.978, 5.843, 19.827], [9.828, 7.063, 19.918], [2.924, 9.832, 20.206], [1.146, 0.489, 21.893], [0.086, 7.135, 16.513], [6.407, 9.584, 22.372], [6.295, 8.563, 18.534], [6.68, 1.282, 14.812], [8.779, 6.032, 16.423], [8.746, 9.761, 14.801], [5.943, 1.241, 12.738], [8.089, 4.649, 18.207], [7.327, 10.139, 12.577], [4.555, 8.665, 15.058], [4.09, 1.714, 13.59], [2.948, 3.494, 18.146], [9.48, 3.92, 16.139], [1.703, 5.721, 12.098], [6.251, 9.161, 16.382], [3.361, 3.556, 14.092], [7.608, 2.134, 17.165], [7.611, 3.274, 14.997], [6.521, 1.825, 19.909], [9.63, 1.899, 19.498], [10.064, 8.539, 18.342], [4.365, 9.229, 12.942], [5.486, 4.131, 14.575]]}, "structure_after_r2SCAN": {"cell_angstrom": [10.5, 10.5, 29.0], "elements": "O O Si O O O O Si O O O Si O O O Si O Si Si O O O O O O O Si O Si Si O O O Si O O Si O Si O Si O O O O Si O O Si O Si O O O O Si O O Si O O Si Si O O Si Si O Si Si O O O O Hf O O O O O O O O O Hf Hf O Hf Hf O O Hf O Hf O O O Hf O Hf Hf O O O O O O Hf Hf O O O Hf Hf O O Hf O Hf O O Hf O O O Hf O O O O Hf Hf O Hf O O O Hf O O O O Hf Hf O Eu O Eu O O Eu O Eu O Eu O Eu O Eu O O Eu O O", "tags": "10001001100001100100101100100110101011111001100111110011100001001111001122121112221222121112211211212121222122111212121122221221111222112111212111111111111111111111", "positions_angstrom": [[6.374, 9.025, 9.764], [10.329, 9.98, 5.315], [3.38, 1.358, 6.018], [6.757, 5.049, 8.212], [0.72, 9.5, 9.84], [6.169, 8.656, 5.515], [4.841, 9.188, 7.697], [3.56, 8.745, 11.573], [5.79, 6.406, 13.03], [3.032, 5.545, 5.09], [8.821, 7.913, 5.391], [7.364, 7.682, 6.058], [7.902, 3.769, 6.243], [8.241, 7.33, 10.251], [3.392, 1.972, 10.384], [0.332, 0.782, 6.134], [10.494, 8.426, 7.423], [4.231, 2.052, 9.015], [10.331, 9.633, 8.513], [9.469, 2.91, 8.239], [9.493, 3.556, 10.752], [4.723, 3.605, 8.839], [5.63, 5.763, 10.327], [5.377, 0.884, 9.257], [10.488, 4.592, 6.535], [1.016, 7.548, 5.124], [10.403, 3.332, 9.471], [3.54, 8.05, 5.752], [9.413, 3.357, 6.679], [4.898, 5.946, 11.75], [7.775, 2.638, 12.598], [0.295, 0.471, 7.737], [0.953, 2.19, 9.808], [10.304, 8.426, 5.793], [3.793, 7.122, 11.438], [1.853, 0.997, 5.698], [0.843, 9.766, 11.438], [8.019, 5.254, 11.93], [1.933, 2.086, 11.107], [2.138, 5.971, 13.945], [8.711, 9.177, 13.147], [9.912, 2.078, 5.811], [6.963, 6.157, 5.755], [6.859, 3.439, 10.346], [0.818, 4.652, 9.029], [3.625, 4.202, 5.856], [1.872, 6.428, 7.256], [1.967, 8.678, 11.919], [7.739, 8.401, 9.163], [3.809, 9.431, 10.117], [5.966, 4.455, 9.461], [9.939, 9.644, 12.177], [3.558, 1.579, 7.625], [3.666, 2.724, 5.167], [4.017, 4.669, 12.046], [5.083, 9.767, 9.176], [1.51, 0.691, 11.797], [4.324, 0.111, 5.551], [2.386, 6.914, 5.772], [5.187, 4.408, 6.224], [7.48, 7.823, 7.658], [8.85, 6.64, 11.616], [4.714, 9.126, 6.096], [2.556, 3.998, 7.08], [10.379, 6.345, 11.361], [8.049, 3.712, 11.44], [5.897, 5.474, 14.453], [1.756, 3.359, 12.071], [6.7, 4.818, 6.601], [1.29, 4.928, 7.491], [8.685, 7.539, 12.972], [8.78, 9.639, 8.976], [6.858, 5.523, 23.477], [1.608, 8.277, 21.716], [2.425, 6.308, 15.836], [1.6, 5.549, 21.525], [4.819, 6.298, 15.32], [2.982, 4.383, 15.96], [2.205, 7.106, 18.276], [5.112, 8.279, 21.705], [5.111, 0.304, 21.52], [6.859, 0.273, 23.472], [4.932, 7.286, 18.307], [3.356, 5.524, 23.471], [10.361, 9.397, 22.014], [8.606, 1.56, 23.11], [3.343, 4.734, 19.697], [8.607, 6.809, 23.107], [1.47, 0.72, 19.292], [7.43, 5.428, 14.948], [8.472, 7.078, 17.713], [5.108, 1.562, 23.103], [5.107, 3.027, 21.714], [5.035, 0.601, 19.413], [6.894, 4.33, 19.922], [10.358, 7.962, 23.542], [5.48, 4.506, 17.833], [8.598, 0.382, 19.492], [6.856, 7.964, 23.529], [5.277, 5.659, 19.412], [5.108, 6.814, 23.098], [1.727, 9.87, 17.865], [6.856, 2.714, 23.538], [8.494, 9.758, 17.788], [1.604, 3.024, 21.714], [10.355, 5.52, 23.477], [8.614, 8.274, 21.716], [7.761, -0.081, 15.934], [10.353, 4.144, 22.007], [10.355, 2.712, 23.534], [6.88, 9.551, 19.859], [3.272, 1.631, 19.573], [8.641, 5.74, 19.424], [3.355, 4.145, 22.007], [10.321, 4.334, 19.888], [3.361, 7.963, 23.528], [3.418, 8.698, 17.997], [10.361, 0.271, 23.486], [10.311, 3.163, 17.612], [3.291, 8.239, 15.993], [3.356, 2.713, 23.534], [3.361, 9.396, 22.003], [8.614, 0.298, 21.529], [5.109, 5.549, 21.521], [6.945, 6.851, 19.678], [1.606, 1.56, 23.106], [3.362, 0.272, 23.471], [5.212, 1.945, 17.846], [5.172, 9.792, 17.885], [10.351, 9.769, 19.874], [6.853, 3.04, 18.241], [6.858, 4.145, 22.008], [8.604, 3.02, 21.714], [1.605, 6.811, 23.106], [1.483, 2.068, 17.676], [0.977, 4.798, 17.647], [8.605, 5.548, 21.525], [1.397, 5.645, 19.425], [10.322, 6.887, 19.553], [3.451, 9.573, 19.876], [1.604, 0.302, 21.525], [0.556, 7.088, 16.065], [6.865, 9.396, 22.003], [6.761, 8.308, 18.228], [6.712, 1.017, 14.699], [9.285, 5.807, 16.009], [9.062, 9.65, 14.68], [5.895, 0.951, 12.585], [8.531, 4.376, 17.884], [7.286, 9.712, 12.722], [5.059, 8.432, 14.669], [4.08, 1.565, 13.415], [3.408, 3.253, 17.824], [9.793, 3.619, 15.692], [1.828, 5.7, 11.849], [6.704, 8.752, 16.101], [3.352, 3.457, 13.894], [8.006, 1.866, 16.91], [7.727, 3.041, 14.808], [6.957, 1.609, 19.642], [10.007, 1.712, 19.108], [10.512, 8.373, 17.911], [4.512, 9.383, 12.677], [5.585, 3.908, 14.281]]}, "run_times": ["melt and quench of 2 cells with the learned potential PET-MAD, 64 runs (164 atoms): 2,331 to 5,099 s each on 4 vCPUs (AMD EPYC, Intel Xeon).", "r²SCAN relaxation in VASP, 128 runs (164 atoms): 930 to 4,250 s each on 16 vCPUs (AMD EPYC, Intel Xeon).", "HSE06 single point in VASP, 4 runs (164 atoms): 1,273 to 1,551 s each on 16 vCPUs (AMD EPYC)."]}